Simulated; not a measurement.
{"material": "amorphous SiO₂/largely crystalline HfO₂ with an oxide layer of 75% La and 25% Tl", "family": "dipole layers between amorphous silica and largely crystalline hafnia", "design": {"dopant": "Tl", "codopant": "La", "share": 75}, "added_cations_1e14_per_cm2": {"La": 5.44, "Tl": 1.81}, "method": "Learned potentials made this structure. NEP89 quenched the two films, and PET-MAD relaxed them, and then, with every mass set to 25 u, melted the middle of the stack at 5000 K, held it at 3200 K for 4.5 ps, cooled it to 1400 K in 9 ps and then to 100 K, and relaxed it. r²SCAN at 500 eV (PAW, Γ point, dipole correction) then relaxed it for up to 12 steps, towards 0.12 eV/Å. Atoms tagged 0 stayed where the potentials put them, and those tagged 2 moved as one body. The undoped stacks' and crystalline oxides' values were calculated beforehand in the DFT code, with the same PAW files. A threshold shift is the vacuum step of a blank, which is the same stack with a layer of HfO₂, less this stack's.", "check_against_measurements": "This method missed its check: for six elements, differences between mean shifts were 0.32 V off, where 0.25 was allowed and predicting no change gives 0.44. That supports a large change's direction, and not its size. The other quantities are unchecked. No measured shift was compared for Tl.", "limits": "There is no silicon channel, gate metal or fixed charge, and the layer was put at the interface by hand. The potentials have no explicit long-range electrostatics. PET-MAD's energies favour large dipoles more than r²SCAN's do, so it probably exaggerates differences between layers. The slab's free faces can set its gap. The melt's height is fixed by an assumed volume for each oxide, which the added thickness mostly repeats.", "note": "This is one small glass. Its step scatters from glass to glass by 0.6 to 1.2 V, depending on the layer, so only the mean of many is a prediction. A state's shares are as the DFT code divides it among the atoms, and another division would give other shares.", "zero_of_the_shifts": "The blank only adds HfO₂ to HfO₂, which should shift nothing, yet its vacuum step lies 0.26 ± 0.05 V from that of the stack with no layer, for an unknown cause. So the zero of these shifts is unsure by about that much, and those from the blank were mostly more negative than the measured ones.", "threshold_shift_of_all_cells_V": {"mean": -0.825, "standard_error": 0.069, "cells": 127, "mean_from_the_stack_with_no_layer": -0.556}, "r2SCAN": {"vacuum_step_hafnia_less_silica_eV": -0.712, "slab_gap_eV": 3.664, "highest_filled_state_shares": {"O": 0.62, "Si": 0.0, "Hf": 0.05, "La": 0.02, "Tl": 0.31}, "lowest_empty_state_shares": {"O": 0.41, "Si": 0.01, "Hf": 0.16, "La": 0.28, "Tl": 0.15}, "threshold_shift_V": -1.215, "largest_force_left_eV_per_angstrom": 0.63, "dopants": {"La": {"effective_coordination_number": 5.48, "oxygen_bond_angstrom": 2.415, "share_of_its_oxygens_on_Si": 0.44, "share_of_its_oxygens_on_Hf": 0.64}, "Tl": {"effective_coordination_number": 4.87, "oxygen_bond_angstrom": 2.67, "share_of_its_oxygens_on_Si": 0.33, "share_of_its_oxygens_on_Hf": 0.75}}, "Si_O_Si_bridges": 41, "oxygens_on_one_Si": 14, "O_O_bonds": 0}, "structure_from_the_learned_potentials": {"cell_angstrom": [10.5, 10.5, 29.0], "elements": "O O O O Si O O Si Si Si O O Si O O O O Si Si O O O O O Si Si O Si O O O O O Si Si Si O Si Si Si Si O O O O O O Si O O O O O O O O O O Si Si Si O O Si O O Si O O O Si O O O O O Hf O O Hf O O O O Hf O O O O O O O Hf O Hf O Hf O O Hf O O Hf Hf Hf Hf O Hf Hf O O Hf O O Hf O O O O O O Hf Hf O Hf O O O O O Hf Hf Hf O O Hf O Hf O O Hf O O O O O O O La O La La O O Tl La La O O La Tl O", "tags": "101101000001100010010001011001010111111110001101100101011110111010010001211112222122122111112211122211121112211212122121211121121212222212211222111111111111111111", "positions_angstrom": [[2.677, 5.594, 10.338], [8.428, 9.501, 7.226], [1.227, 2.46, 9.436], [4.124, 4.879, 12.686], [6.46, 1.243, 5.75], [4.512, 7.16, 11.489], [7.334, 5.438, 5.467], [0.918, 10.482, 6.264], [5.293, 10.36, 7.995], [8.407, 6.592, 5.925], [3.147, 2.494, 5.833], [7.239, 5.778, 13.532], [8.634, 8.12, 10.466], [2.041, 4.934, 5.803], [6.105, 4.55, 7.717], [6.341, 0.931, 7.342], [5.303, 0.073, 9.6], [0.314, 2.493, 8.077], [7.405, 8.448, 7.922], [1.281, 10.411, 9.99], [0.814, 1.424, 6.987], [8.409, 8.034, 5.095], [5.873, 8.886, 7.533], [5.078, 4.976, 10.12], [0.693, 5.272, 6.671], [5.731, 1.534, 10.23], [5.335, 1.848, 11.716], [3.574, 0.929, 5.878], [9.287, 2.164, 8.47], [5.091, 2.593, 9.19], [3.861, 0.274, 7.354], [1.853, 1.636, 11.976], [2.281, 0.068, 5.366], [0.863, 9.124, 9.084], [4.063, 5.65, 11.218], [8.717, 5.24, 14.016], [4.939, 6.958, 14.763], [1.497, 6.303, 9.492], [8.802, 2.3, 10.027], [9.384, 5.286, 11.037], [0.978, 1.376, 10.648], [7.872, 6.982, 7.418], [10.147, 10.115, 5.316], [5.003, 0.852, 5.08], [6.42, 1.024, 14.301], [1.824, 7.907, 9.588], [0.218, 3.897, 7.336], [4.947, 0.32, 14.163], [1.609, 10.489, 14.021], [9.927, 5.966, 5.9], [1.153, 6.205, 7.899], [8.384, 6.507, 10.653], [7.592, 0.254, 5.09], [8.519, 8.719, 11.949], [3.555, 4.084, 7.844], [7.376, 1.635, 10.201], [2.722, 1.066, 16.685], [8.46, 3.721, 14.476], [2.18, 1.44, 13.588], [6.264, 4.364, 6.085], [4.249, 0.548, 17.047], [9.917, 8.595, 9.601], [0.213, 5.662, 10.226], [4.898, 4.13, 8.757], [8.742, 3.855, 10.569], [6.743, 2.852, 5.635], [3.355, 4.049, 6.218], [1.528, 2.52, 14.586], [0.94, 9.397, 7.468], [4.732, 4.597, 5.53], [8.635, 9.6, 5.617], [7.389, 8.555, 9.533], [4.539, 9.574, 22.104], [5.756, 6.698, 19.157], [5.535, 3.722, 15.132], [2.324, 6.182, 18.602], [1.738, 3.126, 16.497], [7.308, 0.828, 23.864], [2.01, 9.573, 21.898], [0.768, 2.575, 23.487], [7.308, 7.831, 23.876], [7.936, 2.545, 17.926], [7.308, 4.324, 23.87], [4.865, 4.329, 23.913], [1.25, 10.083, 16.044], [4.864, 7.823, 23.915], [4.544, 2.577, 22.099], [8.295, 7.737, 20.266], [1.531, 9.164, 17.776], [0.544, 4.048, 20.013], [0.086, 4.256, 16.766], [5.433, 1.663, 17.198], [6.013, 2.575, 23.493], [9.786, 9.574, 22.107], [4.183, 5.268, 18.832], [4.91, 5.311, 16.93], [2.07, 2.72, 19.695], [4.866, 0.827, 23.915], [7.259, 6.084, 21.915], [6.012, 9.574, 23.496], [2.43, 4.947, 15.659], [5.719, 3.801, 19.047], [7.057, 2.194, 19.885], [0.763, 6.075, 23.489], [9.659, 3.77, 18.483], [0.957, 6.125, 20.046], [0.67, 2.276, 18.197], [3.425, 7.825, 22.384], [6.008, 6.076, 23.496], [1.1, 8.259, 15.242], [7.595, 5.233, 17.589], [8.672, 7.827, 22.398], [4.822, 9.6, 13.145], [7.258, 9.576, 21.911], [7.627, 6.029, 19.632], [4.542, 6.077, 22.096], [10.12, 4.329, 23.918], [7.522, 8.753, 15.001], [2.061, 7.828, 23.862], [6.726, 9.092, 17.921], [9.788, 6.079, 22.103], [6.294, 3.672, 17.108], [5.61, 9.229, 19.576], [8.617, 1.1, 20.288], [3.428, 4.326, 22.381], [9.814, 5.927, 18.795], [3.272, 4.3, 20.355], [2.015, 2.578, 21.898], [2.702, 0.833, 20.142], [2.061, 4.322, 23.855], [2.3, 9.389, 19.619], [3.43, 0.825, 22.382], [8.676, 4.327, 22.396], [10.121, 0.827, 23.916], [9.791, 2.579, 22.104], [0.766, 9.573, 23.488], [0.842, 8.069, 20.133], [8.678, 0.826, 22.393], [2.061, 0.823, 23.852], [3.796, 8.218, 20.195], [4.19, 5.17, 14.774], [2.012, 6.082, 21.902], [10.119, 7.823, 23.92], [7.263, 2.581, 21.909], [4.15, 9.942, 18.272], [9.88, 1.505, 10.98], [9.663, 5.28, 12.626], [4.726, 10.192, 15.713], [7.519, 0.262, 16.3], [3.043, 3.503, 18.019], [9.619, 8.632, 14.037], [6.535, 7.181, 16.476], [3.791, 1.453, 13.89], [9.821, 10.349, 15.827], [9.397, 9.559, 19.073], [0.798, 6.495, 16.639], [6.24, 7.825, 12.8], [8.309, 4.168, 20.19], [5.883, 0.614, 19.962], [6.554, 3.143, 13.137], [2.614, 8.595, 12.383], [9.395, 6.381, 14.991]]}, "structure_after_r2SCAN": {"cell_angstrom": [10.5, 10.5, 29.0], "elements": "O O O O Si O O Si Si Si O O Si O O O O Si Si O O O O O Si Si O Si O O O O O Si Si Si O Si Si Si Si O O O O O O Si O O O O O O O O O O Si Si Si O O Si O O Si O O O Si O O O O O Hf O O Hf O O O O Hf O O O O O O O Hf O Hf O Hf O O Hf O O Hf Hf Hf Hf O Hf Hf O O Hf O O Hf O O O O O O Hf Hf O Hf O O O O O Hf Hf Hf O O Hf O Hf O O Hf O O O O O O O La O La La O O Tl La La O O La Tl O", "tags": "101101000001100010010001011001010111111110001101100101011110111010010001211112222122122111112211122211121112211212122121211121121212222212211222111111111111111111", "positions_angstrom": [[2.649, 5.597, 10.198], [8.428, 9.501, 7.226], [1.263, 2.516, 9.38], [4.026, 5.201, 12.541], [6.46, 1.243, 5.75], [4.453, 7.366, 11.096], [7.334, 5.438, 5.467], [0.918, 10.482, 6.264], [5.293, 10.36, 7.995], [8.407, 6.592, 5.925], [3.147, 2.494, 5.833], [6.909, 6.21, 13.264], [8.597, 8.195, 10.436], [2.041, 4.934, 5.803], [6.105, 4.55, 7.717], [6.341, 0.931, 7.342], [5.3, 0.086, 9.604], [0.314, 2.493, 8.077], [7.405, 8.448, 7.922], [1.25, 10.471, 9.977], [0.814, 1.424, 6.987], [8.409, 8.034, 5.095], [5.873, 8.886, 7.533], [5.065, 4.976, 10.121], [0.693, 5.272, 6.671], [5.765, 1.555, 10.183], [5.361, 1.954, 11.644], [3.574, 0.929, 5.878], [9.287, 2.164, 8.47], [5.121, 2.593, 9.139], [3.861, 0.274, 7.354], [1.941, 1.86, 11.819], [2.281, 0.068, 5.366], [0.831, 9.167, 9.092], [4.015, 5.842, 11.031], [8.281, 5.683, 13.984], [4.454, 7.626, 14.368], [1.407, 6.316, 9.502], [8.791, 2.341, 10.013], [9.277, 5.31, 11.055], [0.994, 1.462, 10.591], [7.872, 6.982, 7.418], [10.147, 10.115, 5.316], [5.003, 0.852, 5.08], [6.378, 1.583, 14.168], [1.71, 7.917, 9.636], [0.218, 3.897, 7.336], [4.94, 0.83, 14.001], [1.846, 10.826, 13.915], [9.927, 5.966, 5.9], [1.153, 6.205, 7.899], [8.396, 6.592, 10.61], [7.592, 0.254, 5.09], [8.392, 8.899, 11.849], [3.555, 4.084, 7.844], [7.403, 1.587, 10.156], [2.602, 1.624, 16.468], [7.741, 4.395, 14.872], [2.237, 1.812, 13.426], [6.264, 4.364, 6.085], [4.125, 1.16, 16.89], [9.847, 8.701, 9.556], [0.197, 5.658, 10.366], [4.898, 4.13, 8.757], [8.668, 3.914, 10.452], [6.743, 2.852, 5.635], [3.355, 4.049, 6.218], [1.4, 2.839, 14.33], [0.94, 9.397, 7.468], [4.732, 4.597, 5.53], [8.635, 9.6, 5.617], [7.324, 8.569, 9.519], [4.218, 10.148, 21.707], [5.41, 7.402, 18.834], [5.081, 4.227, 14.914], [2.018, 6.731, 18.295], [1.519, 3.63, 16.175], [6.987, 1.401, 23.467], [1.689, 10.146, 21.501], [0.447, 3.148, 23.089], [6.986, 8.404, 23.479], [7.743, 3.281, 17.524], [6.986, 4.897, 23.473], [4.543, 4.902, 23.516], [1.058, 10.665, 15.793], [4.543, 8.396, 23.518], [4.222, 3.15, 21.702], [8.032, 8.263, 19.875], [1.376, 9.668, 17.436], [0.386, 4.603, 19.707], [-0.166, 4.686, 16.471], [5.299, 2.281, 17.112], [5.692, 3.149, 23.096], [9.465, 10.147, 21.71], [3.934, 5.895, 18.472], [4.548, 6.052, 16.548], [1.898, 3.272, 19.34], [4.545, 1.4, 23.518], [6.938, 6.657, 21.518], [5.69, 10.148, 23.099], [2.059, 5.449, 15.278], [5.657, 4.645, 18.58], [6.662, 2.857, 19.458], [0.442, 6.649, 23.092], [9.506, 4.211, 18.239], [0.604, 6.717, 19.692], [0.482, 2.734, 17.908], [3.104, 8.398, 21.987], [5.686, 6.649, 23.099], [0.706, 8.83, 15.006], [7.166, 6.285, 17.062], [8.351, 8.4, 22.0], [4.764, 10.1, 13.018], [6.936, 10.15, 21.514], [7.286, 6.602, 19.138], [4.221, 6.65, 21.699], [9.799, 4.902, 23.52], [7.211, 9.372, 15.039], [1.74, 8.402, 23.465], [6.552, 9.95, 17.915], [9.467, 6.652, 21.706], [6.318, 4.551, 16.562], [5.409, 9.942, 19.534], [8.233, 1.725, 19.816], [3.107, 4.9, 21.984], [9.547, 6.392, 18.391], [3.138, 4.812, 19.969], [1.693, 3.151, 21.501], [2.504, 1.392, 19.802], [1.74, 4.895, 23.458], [2.052, 9.951, 19.283], [3.109, 1.399, 21.984], [8.355, 4.9, 21.999], [9.8, 1.4, 23.518], [9.469, 3.152, 21.706], [0.445, 10.146, 23.091], [0.535, 8.647, 19.768], [8.357, 1.4, 21.996], [1.74, 1.396, 23.455], [3.483, 8.76, 19.899], [3.864, 5.769, 14.58], [1.691, 6.655, 21.505], [9.798, 8.397, 23.523], [6.942, 3.154, 21.512], [3.974, 10.468, 18.037], [9.911, 1.623, 10.984], [9.226, 5.178, 12.671], [4.671, 10.754, 15.579], [7.418, 1.034, 16.25], [2.812, 4.09, 17.645], [9.176, 9.208, 14.0], [5.7, 8.297, 16.358], [3.824, 2.013, 13.732], [9.663, 11.084, 15.53], [9.155, 10.095, 18.751], [0.469, 6.968, 16.331], [5.966, 8.262, 12.46], [8.04, 4.761, 19.811], [5.468, 1.348, 19.839], [6.104, 3.665, 12.932], [2.457, 8.746, 12.681], [9.12, 6.87, 14.713]]}, "run_times": ["melt and quench of 2 cells with the learned potential PET-MAD, 64 runs (162 atoms): 4,202 to 8,250 s each on 4 vCPUs (AMD EPYC).", "r²SCAN relaxation, 127 runs (162 atoms): 141 to 1,299 s each on 16 vCPUs (AMD EPYC, Intel Xeon).", "HSE06 single point, 4 runs (162 atoms): 503 to 770 s each on 16 vCPUs (AMD EPYC, Intel Xeon)."]}